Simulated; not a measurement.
{"formula": "Sr2TiO4", "space_group": "I4/mmm", "property": "shifts of the vibrations at Γ with pressure", "method": {"name": "harmonic modes at Γ, from force constants by perturbation theory in r²SCAN, in cells with 2% less and more volume, with the shape and atoms relaxed", "program": "The DFT code, with our own scripts for the modes and their slopes", "known_error": "In our tests on 14 insulators without moments, half of 62 measured slopes, all under 10 cm⁻¹ per GPa, were met within 0.4, and nine in ten within 1.1."}, "notes": ["A Grüneisen parameter is −d ln ν/d ln V, and a slope is that times the frequency over the bulk modulus, both at zero pressure and 0 K.", "In our tests, two codes' Grüneisen parameters differed by up to 0.15 for lines above 170 cm⁻¹, and mostly by up to 0.4 for those from 90 to 150, and none under 90 was compared. For a line near 90 cm⁻¹ that pressure softens fast, they were −5.9 and −4.4.", "Polar modes are taken at their transverse frequencies.", "The remaining notes are on the crystal's structure and ground state.", "The gap in r²SCAN is typically 20 to 30% too narrow, by our tests."], "caution": "The crystal's structure or ground state is in some doubt; see the notes after the results.", "structure": {"cell": {"a": 3.889, "c": 12.586}, "sites": [["Sr", "4e", 0, 0, 0.3547], ["Ti", "2a", 0, 0, 0], ["O", "4c", 0, 0.5, 0], ["O", "4e", 0, 0, 0.1578]], "relaxed_in": "r²SCAN", "starting_structure": "a measured one from the Crystallography Open Database"}, "values": {"highest_mode_slope_cm-1_per_GPa": 4.6, "highest_mode_gruneisen_parameter": 1.14, "least_gruneisen_parameter_of_modes_from_50_cm-1": 0.3, "modes": [{"frequency_cm-1": 117, "symmetry": "Eg", "allowed_in": "Raman", "gruneisen_parameter": 2.7, "slope_cm-1_per_GPa": 2.2, "kinetic_energy_and_motion": "Sr 99%"}, {"frequency_cm-1": 204, "symmetry": "A1g", "allowed_in": "Raman", "gruneisen_parameter": 2.07, "slope_cm-1_per_GPa": 3.0, "kinetic_energy_and_motion": "Sr 99%"}, {"frequency_cm-1": 215, "symmetry": "A2u", "allowed_in": "infrared", "gruneisen_parameter": 2.81, "slope_cm-1_per_GPa": 4.3, "kinetic_energy_and_motion": "O 39%, Sr 38%, Ti 23%"}, {"frequency_cm-1": 242, "symmetry": "Eu", "allowed_in": "infrared", "gruneisen_parameter": 1.27, "slope_cm-1_per_GPa": 2.2, "kinetic_energy_and_motion": "O 99%"}, {"frequency_cm-1": 279, "symmetry": "Eg", "allowed_in": "Raman", "gruneisen_parameter": 0.76, "slope_cm-1_per_GPa": 1.5, "kinetic_energy_and_motion": "O 99%"}, {"frequency_cm-1": 312, "symmetry": "B2u", "allowed_in": "neither Raman nor infrared", "gruneisen_parameter": 0.3, "slope_cm-1_per_GPa": 0.7, "kinetic_energy_and_motion": "O 100%"}, {"frequency_cm-1": 348, "symmetry": "A2u", "allowed_in": "infrared", "gruneisen_parameter": 1.58, "slope_cm-1_per_GPa": 3.9, "kinetic_energy_and_motion": "Ti 53%, O 47%; stretches Ti–O"}, {"frequency_cm-1": 490, "symmetry": "A2u", "allowed_in": "infrared", "gruneisen_parameter": 0.79, "slope_cm-1_per_GPa": 2.8, "kinetic_energy_and_motion": "O 91%"}, {"frequency_cm-1": 546, "symmetry": "Eu", "allowed_in": "infrared", "gruneisen_parameter": 1.87, "slope_cm-1_per_GPa": 7.3, "kinetic_energy_and_motion": "O 100%; stretches Ti–O"}, {"frequency_cm-1": 564, "symmetry": "A1g", "allowed_in": "Raman", "gruneisen_parameter": 1.14, "slope_cm-1_per_GPa": 4.6, "kinetic_energy_and_motion": "O 99%; stretches Ti–O"}], "other_modes_as_cm-1_and_gruneisen_parameter": [[135, 7.8], [188, 3.98]], "bulk_modulus_GPa": 139, "percent_change_of_axes_for_1_percent_of_volume": {"a": 0.33, "c": 0.34}}, "ground_state": {"method": "r²SCAN", "program": "dft", "energy_above_hull_meV_per_atom": 0, "magnetic_order": "none"}, "notes_on_the_results": {"notes": ["A separate calculation of its harmonic spectrum, by frozen waves, found no imaginary mode at its own wavevectors.", "The remaining notes are on the crystal's structure and ground state.", "Learned potentials relaxed some other structures of this formula and put them higher, and DFT didn't calculate them, so one may still be lower."]}, "run_times": {"this_property": ["r²SCAN relaxation in a fixed cell, 5 runs (7 atoms, 400 k-points): from 14 s (3 steps) to 22 s (5 steps) on 4 vCPUs (AMD EPYC), summing to 99 s.", "r²SCAN DFPT Γ-point phonons with their ground state, 2 runs (7 atoms, 147 k-points): 54 to 63 s each on 4 vCPUs (AMD EPYC).", "r²SCAN DFPT Γ-point phonons with their ground state (7 atoms, 147 k-points): 25 s on 16 vCPUs (AMD EPYC).", "Together these used 21 vCPU-minutes."]}}